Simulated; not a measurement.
{"formula": "Sc2HfZrP4", "space_group": "P2/m", "property": "Bader charges", "method": {"name": "r²SCAN, with Bader's analysis of the density", "program": "our DFT code", "known_error": "In our tests on over 100 crystals, our DFT code's and VASP's mean charges of an element differed by 0.01 e in the median, and by about 0.3 e at most, in perchlorates, where our DFT code's match a calculation with all the electrons."}, "notes": ["A Bader charge is not an oxidation state: in a salt it's usually smaller, and in an alloy it also counts how the atoms share the space.", "Our own script averages the atoms' charges, and gives any maximum of the density on a bond between two like atoms of a non-metal or metalloid to those atoms.", "Electrons between the atoms, as in an electride, count as an atom's unless the density has a maximum there.", "The values leave out spin–orbit coupling."], "values": {"mean_charges_e": {"Sc": 1.66, "Hf": 1.87, "Zr": 1.8, "P": -1.75}, "mean_basin_volumes_Å3": {"Sc": 10.5, "Hf": 13.3, "Zr": 13.4, "P": 24.9}}, "structure": {"cell": {"a": 6.457, "b": 3.727, "c": 6.485, "beta": 109.37}, "sites": [["Sc", "1a", 0, 0, 0], ["Sc", "1e", 0.5, 0.5, 0], ["Hf", "1f", 0, 0.5, 0.5], ["Zr", "1g", 0.5, 0, 0.5], ["P", "2m", 0.2474, 0, 0.7485], ["P", "2n", 0.2479, 0.5, 0.25]], "relaxed_in": "r²SCAN", "starting_structure": "a calculated one from the Alexandria database"}, "ground_state": {"method": "r²SCAN", "program": "our DFT code", "energy_above_hull_meV_per_atom": 11, "magnetic_order": "none"}, "run_times": {"this_property": ["Our DFT code, r²SCAN single point with Bader charges (8 atoms, 616 k-points): 11 s on 16 vCPUs (AMD EPYC)."]}}